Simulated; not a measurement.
{"formula": "HfN", "space_group": "Fm-3m", "property": "shifts of the vibrations at Γ with pressure", "method": {"name": "harmonic modes at Γ, from force constants by perturbation theory in r²SCAN, in cells with 2% less and more volume, with the shape and atoms relaxed", "program": "The DFT code, with our own scripts for the modes and their slopes", "known_error": "In our only test on a metal, Sb, the slope was nearly twice the measured one, while in 14 insulators without moments, half of 62 measured slopes, all under 10 cm⁻¹ per GPa, were met within 0.4."}, "notes": ["A Grüneisen parameter is −d ln ν/d ln V, and a slope is that times the frequency over the bulk modulus, both at zero pressure and 0 K.", "In our tests, two codes' Grüneisen parameters differed by up to 0.15 for lines above 170 cm⁻¹, and mostly by up to 0.4 for those from 90 to 150, and none under 90 was compared.", "The k-points can move a metal's low modes far: in our tests a denser mesh raised one by half in one metal, and made a large imaginary one real in another.", "The values leave out spin–orbit coupling.", "The remaining notes are on the crystal's structure and ground state.", "A real form can lie above another if it is made at high pressure or temperature. DFT can also misrank two forms, as r²SCAN puts rutile above anatase, and hcp Co above bcc."], "caution": "Some of these results are doubtful; see the notes after them.", "values": {"highest_mode_slope_cm-1_per_GPa": 3.5, "highest_mode_gruneisen_parameter": 1.97, "least_gruneisen_parameter_of_modes_from_50_cm-1": 1.97, "modes": [{"frequency_cm-1": 493, "symmetry": "T1u", "allowed_in": "infrared", "gruneisen_parameter": 1.97, "slope_cm-1_per_GPa": 3.5, "kinetic_energy_and_motion": "N 93%"}], "bulk_modulus_GPa": 282}, "measured": ["Measured: bulk modulus 260 GPa.", "Measured: bulk modulus 306 GPa (rock salt, from single-crystal elastic constants)."], "structure": {"cell": {"a": 4.525}, "sites": [["Hf", "4a", 0, 0, 0], ["N", "4b", 0.5, 0.5, 0.5]], "relaxed_in": "r²SCAN", "starting_structure": "a measured one from the Crystallography Open Database"}, "ground_state": {"method": "r²SCAN", "program": "dft", "energy_above_hull_meV_per_atom": 39, "magnetic_order": "none"}, "notes_on_the_results": {"notes": ["If it's really a metal, free electrons largely hide the infrared lines.", "A separate calculation of its harmonic spectrum, by frozen waves, found no imaginary mode at its own wavevectors.", "The remaining notes are on the crystal's structure and ground state.", "The crystal lies 39 meV per atom above another structure of this formula, one from OQMD in space group P6_3/mmc."]}, "run_times": {"this_property": ["r²SCAN relaxation in a fixed cell, 3 runs (2 atoms, 21×21×21 k-mesh, 1 step): 3 s each on 4 vCPUs (AMD EPYC), summing to 9 s.", "r²SCAN DFPT Γ-point phonons with their ground state, 3 runs (2 atoms, 21×21×21 k-mesh): 15 to 20 s each on 16 vCPUs (AMD EPYC), summing to 51 s.", "Together these used 14 vCPU-minutes."]}}